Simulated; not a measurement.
{"formula": "Y2ZnIn", "space_group": "Fm-3m", "property": "plasma frequency and Fermi velocity", "method": {"name": "r²SCAN", "program": "The DFT code and BoltzTraP2 26.3.1", "known_error": "In our tests on 28 metals, its plasma frequencies missed the measured ones by 13% in the median and were mostly too high, most of all in the magnets Fe and FeSn, at 1.7 and 2.6 times the measured."}, "notes": ["BoltzTraP2 interpolated the bands from 84 irreducible k-points. The sums over the Fermi surface are at 300 K, without spin–orbit coupling. The plasma frequency is Drude's, unscreened. All electrons are taken to have one mean free path λ, which isn't calculated. Correlations that make electrons heavier are left out."], "values": {"plasma_frequency_eV": 3.35, "rms_fermi_velocity_1e5_m_per_s": 3.93, "resistivity_times_mean_free_path_1e-16_ohm_m2": 18.7}, "structure": {"cell": {"a": 7.341}, "sites": [["Y", "8c", 0.25, 0.25, 0.25], ["Zn", "4a", 0, 0, 0], ["In", "4b", 0.5, 0.5, 0.5]], "relaxed_in": "r²SCAN", "starting_structure": "a calculated one from the Materials Project"}, "ground_state": {"method": "r²SCAN", "program": "dft", "energy_above_hull_meV_per_atom": 38, "magnetic_order": "none"}, "notes_on_the_results": {"notes": ["On their own k-mesh, these sums have 0.69 states per eV and atom at the Fermi level.", "The remaining notes are on the crystal's structure and ground state.", "Another structure of this formula, one from OQMD in space group P4/mmm, lies 13 meV per atom below the crystal."]}, "run_times": {"this_property": ["r²SCAN single point with band energies, 3 runs (4 atoms, 432 k-points): from 7 s (bands at 35 k-points) to 16 s (bands at 320 k-points) on 4 vCPUs (AMD EPYC), summing to 30 s.", "BoltzTraP2, band interpolation and Boltzmann transport, 2 runs (4 atoms, 3 bands): 8 s (84 irreducible k-points) and 9 s (35 irreducible k-points) on 4 vCPUs (Intel Xeon).", "Together these used 3.1 vCPU-minutes."]}}